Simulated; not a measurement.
{"material": "Sb on O-terminated diamond(001)", "family": "contacts to diamond", "design": {"semiconductor": "diamond", "face": "(001)", "contact": "Sb", "termination": "O"}, "name": "Sb on O-terminated diamond(001)", "semiconductor": "diamond", "semiconductor_face": "(001)", "contact": "Sb", "contact_structure": "arsenic type", "contact_space_group": "R-3m", "spin": "none, so any magnetic order is left out", "terminating_element": "O", "segregated_element": null, "method": "Periodic cells of alternating semiconductor and contact, each with two interfaces and its own orientation of the contact, which takes the strain. The learned potential PET-MAD chose each cell's endings and arrangement. Our DFT code then relaxed all but the semiconductor's middle in r²SCAN (PAW, 480 eV). A barrier joins r²SCAN's Fermi level to the bulk's HSE06 band edges through the electrostatic potential in that middle, with spin–orbit coupling in the valence edge. It and the interface energy are means of the cell's two interfaces. The interface energy is against the bulk semiconductor and the strained contact, whose strain energy is the learned potential's, at the chemical potentials given, which are in the middle of any range that is left free, and against the pure element for any added atoms. That with no reservoir has each cell at the potentials that favour it least, of those that the two crystals allow. A relaxation has settled once its forces are under 0.12 eV/Å and the next step promises under 0.03 eV, or once they are under 0.35 eV/Å and two steps have gained under 0.03 eV.", "check_against_measurements": {"summary": "This method failed its comparison with measurements on such contacts. Against published hole barriers of 38 contacts on bare or terminated diamond, it was 0.62 eV off (root mean square), and 0.31 eV too high on average. The difference between two contacts or terminations was 0.66 eV off, which ties with the 0.67 eV of predicting none. Compounds and interface energies are unchecked. That comparison came before terminated faces were made to keep their order, and a rerun of most of those cases was no better. The calculated gap is 5.30 eV, against a measured 5.47 (as quoted by Baumann and Nemanich, Journal of Applied Physics 83, 2072, 1998). So these values are this method's, and aren't known to be a real contact's.", "properties": {}}, "notes": ["with one cell, the barrier is that of the arrangement found, and another search could give a different one", "the interface energy includes the added atoms' binding, against their own gas or crystal, so it can be negative", "every interface is clean and at 0 K; the search lets the outer 3 to 4 Å of each crystal mix, which for a reactive metal can take up most or all of the contact, as that may be only 11 Å thick", "the search is short and can miss the lowest arrangement, and the barriers have no image lowering or band bending", "the k-mesh is shifted to leave out the zone's centre, so states at a band's very edge aren't sampled; a negative barrier means that the Fermi level lies in the band, and its size is rough", "VASP supplied the band edges' small steps from the k-mesh to the true extrema, and the spin–orbit shift", "each face has one terminating atom for each of its outer atoms, and the search favoured arrangements that keep that layer on it under the contact"], "electron_barrier_eV": 2.67, "hole_barrier_eV": 2.63, "hse06_band_gap_eV": 5.3, "interface_energy_J_per_m2": -1.34, "interface_energy_with_no_reservoir_J_per_m2": -1.34, "values_are": "means over the cells", "cells_without_a_result": 0, "barrier_standard_error_eV": 0.52, "barrier_standard_error_is": "from the 0.52 eV by which such a contact's cells usually scatter", "chemical_potentials_against_the_elements_eV": {"C": 0.0, "Sb": 0.0}, "cells": [{"contact_face": "(11-20)", "contact_strains_percent": [0.5, -2.3], "area_angstrom2": 57.1, "formula": "C180O18Sb25", "electron_barrier_eV": 2.67, "hole_barrier_eV": 2.63, "interface_energy_J_per_m2": -1.34, "k_mesh": [4, 4, 1], "largest_force_eV_per_angstrom": 0.173, "relaxation_settled": true, "thickest_mixed_layer_angstrom": 0.0, "contact_atoms": 25, "contact_atoms_over_3.6_angstrom_from_the_semiconductors": 23, "structure_from_the_learned_potential": {"lattice_angstrom": [[7.553, 0.0, 0.0], [-2.518, 7.553, 0.0], [1.666, -2.682, 36.245]], "species": ["Sb", "Sb", "Sb", "Sb", "Sb", "Sb", "O", "O", "O", "O", "O", "O", "O", "O", "O", "C", "C", "C", "C", "C", "C", "C", "C", "C", "C", "C", "C", "C", "C", "C", "C", "C", "C", "C", "C", "C", "C", "C", "C", "C", "C", "C", "C", "C", "C", "C", "C", "C", "C", "C", "C", "C", "C", "C", "C", "C", "C", "C", "C", "C", "C", "C", "C", "C", "C", "C", "C", "C", "C", "C", "C", "C", "C", "C", "C", "C", "C", "C", "C", "C", "C", "C", "C", "C", "C", "C", "C", "C", "C", "C", "C", "C", "C", "C", "C", "C", "C", "C", "C", "C", "C", "C", "C", "C", "C", "C", "C", "C", "C", "C", "C", "C", "C", "C", "C", "C", "C", "C", "C", "C", "C", "C", "C", "C", "C", "C", "C", "C", "C", "C", "C", "C", "C", "C", "C", "C", "C", "C", "C", "C", "C", "C", "C", "C", "C", "C", "C", "C", "C", "C", "C", "C", "C", "C", "C", "C", "C", "C", "C", "C", "C", "C", "C", "C", "C", "C", "C", "C", "C", "C", "C", "C", "C", "C", "C", "C", "C", "C", "C", "C", "C", "C", "C", "C", "C", "C", "C", "C", "C", "C", "C", "C", "C", "C", "C", "O", "O", "O", "O", "O", "O", "O", "O", "O", "Sb", "Sb", "Sb", "Sb", "Sb", "Sb", "Sb", "Sb", "Sb", "Sb", "Sb", "Sb", "Sb", "Sb", "Sb", "Sb", "Sb", "Sb", "Sb"], "cartesian_positions_angstrom": [[-0.614, 7.258, -12.969], [6.669, 1.724, -12.886], [1.675, 5.619, -12.532], [4.389, 3.409, -12.44], [0.27, 0.254, -10.693], [1.261, 2.844, -9.791], [2.56, 2.489, -8.356], [-0.058, 2.531, -8.348], [5.031, 2.514, -8.306], [1.264, 4.995, -7.932], [1.256, 0.035, -7.926], [-1.252, 4.987, -7.916], [3.774, 4.996, -7.912], [6.311, 0.064, -7.916], [3.776, 0.052, -7.907], [5.037, 2.518, -7.116], [5.035, 0.017, -7.101], [2.522, 5.021, -7.091], [5.035, 5.017, -7.098], [0.002, 0.012, -7.088], [2.521, 0.018, -7.093], [-0.006, 5.02, -7.092], [2.095, 2.514, -7.067], [0.416, 2.521, -7.064], [2.516, 6.298, -6.249], [5.04, 1.264, -6.246], [5.038, 6.289, -6.242], [0.001, 6.296, -6.242], [2.478, 3.776, -6.226], [5.034, 3.77, -6.244], [2.476, 1.263, -6.222], [0.046, 1.258, -6.222], [0.038, 3.776, -6.218], [3.768, 1.279, -5.357], [3.775, 6.295, -5.353], [3.764, 3.758, -5.355], [-1.253, 3.759, -5.348], [6.309, 1.274, -5.354], [1.261, 6.3, -5.347], [-1.259, 6.287, -5.343], [1.259, 3.809, -5.301], [1.263, 1.227, -5.296], [3.773, 5.031, -4.463], [3.775, 2.518, -4.454], [3.78, 7.554, -4.458], [6.296, 2.515, -4.452], [-1.255, 5.029, -4.454], [3.774, 0.008, -4.46], [1.259, 2.518, -4.431], [1.26, 5.048, -4.435], [-1.26, 7.54, -4.432], [2.518, 0.0, -3.561], [2.518, 2.518, -3.561], [2.518, 5.036, -3.561], [5.036, 0.0, -3.561], [5.036, 2.518, -3.561], [5.036, 5.036, -3.561], [7.553, 0.0, -3.561], [0.0, 2.518, -3.561], [0.0, 5.036, -3.561], [2.518, 1.259, -2.67], [2.518, 3.777, -2.67], [2.518, 6.294, -2.67], [5.036, 1.259, -2.67], [5.036, 3.777, -2.67], [5.036, 6.294, -2.67], [0.0, 1.259, -2.67], [0.0, 3.777, -2.67], [0.0, 6.294, -2.67], [1.259, 6.294, -1.78], [3.777, 1.259, -1.78], [3.777, 3.777, -1.78], [3.777, 6.294, -1.78], [6.294, 1.259, -1.78], [6.294, 3.777, -1.78], [-1.259, 6.294, -1.78], [1.259, 1.259, -1.78], [1.259, 3.777, -1.78], [1.259, 7.553, -0.89], [3.777, 2.518, -0.89], [3.777, 5.036, -0.89], [3.777, 7.553, -0.89], [6.294, 2.518, -0.89], [-1.259, 5.036, -0.89], [-1.259, 7.553, -0.89], [1.259, 2.518, -0.89], [1.259, 5.036, -0.89], [2.518, 5.036, 0.0], [5.036, 0.0, 0.0], [5.036, 2.518, 0.0], [5.036, 5.036, 0.0], [7.553, 0.0, 0.0], [0.0, 2.518, 0.0], [0.0, 5.036, 0.0], [2.518, 0.0, 0.0], [2.518, 2.518, 0.0], [2.518, 6.294, 0.89], [5.036, 1.259, 0.89], [5.036, 3.777, 0.89], [5.036, 6.294, 0.89], [0.0, 1.259, 0.89], [0.0, 3.777, 0.89], [0.0, 6.294, 0.89], [2.518, 1.259, 0.89], [2.518, 3.777, 0.89], [3.777, 3.777, 1.78], [3.777, 6.294, 1.78], [6.294, 1.259, 1.78], [6.294, 3.777, 1.78], [-1.259, 6.294, 1.78], [1.259, 1.259, 1.78], [1.259, 3.777, 1.78], [1.259, 6.294, 1.78], [3.777, 1.259, 1.78], [3.777, 5.036, 2.67], [3.777, 7.553, 2.67], [6.294, 2.518, 2.67], [-1.259, 5.036, 2.67], [-1.259, 7.553, 2.67], [1.259, 2.518, 2.67], [1.259, 5.036, 2.67], [1.259, 7.553, 2.67], [3.777, 2.518, 2.67], [5.036, 2.518, 3.561], [5.036, 5.036, 3.561], [7.553, 0.0, 3.561], [0.0, 2.518, 3.561], [0.0, 5.036, 3.561], [2.518, 0.0, 3.561], [2.518, 2.518, 3.561], [2.518, 5.036, 3.561], [5.036, 0.0, 3.561], [5.033, 6.294, 4.446], [0.001, 6.294, 4.448], [2.518, 6.294, 4.45], [5.036, 1.258, 4.449], [2.518, 3.777, 4.449], [-0.0, 3.778, 4.447], [2.518, 1.259, 4.447], [5.036, 3.776, 4.45], [-0.002, 1.259, 4.443], [-1.26, 6.295, 5.329], [3.774, 6.294, 5.338], [6.294, 1.258, 5.332], [1.259, 3.781, 5.333], [1.258, 1.257, 5.329], [3.776, 1.261, 5.339], [1.261, 6.302, 5.337], [6.294, 3.781, 5.334], [3.777, 3.777, 5.343], [-1.262, 5.042, 6.22], [6.294, 2.519, 6.216], [3.774, 7.549, 6.221], [1.261, 5.044, 6.22], [1.261, 2.52, 6.216], [-1.261, 7.549, 6.218], [3.777, 5.034, 6.235], [3.776, 0.007, 6.236], [3.775, 2.518, 6.232], [5.034, 7.54, 7.097], [0.0, 2.517, 7.093], [0.0, 5.051, 7.098], [2.512, 2.518, 7.12], [2.513, 5.034, 7.125], [2.511, 0.009, 7.122], [5.04, 2.517, 7.12], [5.039, 5.028, 7.127], [5.04, 0.003, 7.125], [-0.002, 1.225, 7.96], [0.0, 3.807, 7.959], [5.035, 6.29, 8.011], [-0.0, 6.305, 8.008], [2.515, 6.295, 8.014], [2.504, 3.761, 8.019], [5.047, 1.275, 8.017], [2.505, 1.277, 8.017], [5.051, 3.76, 8.021], [6.334, 1.259, 8.882], [1.217, 1.264, 8.88], [1.214, 3.779, 8.886], [-1.213, 3.78, 8.886], [-1.258, 6.301, 8.906], [1.256, 6.301, 8.905], [3.776, 6.294, 8.906], [3.776, 1.266, 8.902], [3.777, 3.778, 8.904], [0.846, 2.522, 9.73], [1.28, 0.022, 9.749], [6.707, 2.524, 9.726], [6.273, 0.016, 9.746], [1.25, 5.025, 9.756], [3.776, 5.023, 9.764], [-1.251, 5.025, 9.759], [3.775, 0.021, 9.759], [3.774, 2.523, 9.767], [2.517, 0.056, 10.575], [2.514, 4.989, 10.574], [5.043, 0.056, 10.571], [5.042, 4.986, 10.576], [0.002, 0.024, 10.6], [0.003, 5.0, 10.59], [3.773, 2.52, 10.957], [1.3, 2.535, 11.015], [6.249, 2.542, 11.012], [-0.005, 1.848, 12.365], [1.73, 6.331, 13.994], [5.159, 5.254, 14.25], [1.82, 0.225, 14.304], [0.123, 3.906, 14.484], [3.444, 2.763, 14.957], [5.78, 1.21, 14.993], [4.565, 4.867, 17.094], [2.074, 1.037, 17.264], [2.227, 6.562, 17.035], [-0.279, 2.765, 17.336], [0.791, 4.864, 19.12], [5.797, 1.006, 19.282], [-1.521, 6.493, 19.132], [3.508, 2.675, 19.33], [4.705, 4.49, 21.644], [2.385, 1.085, 21.619], [2.197, 6.825, 21.675], [-0.562, 2.602, 21.673]]}, "structure_relaxed_in_r2scan": {"lattice_angstrom": [[7.553, 0.0, 0.0], [-2.518, 7.553, 0.0], [1.342, -2.785, 36.907]], "species": ["Sb", "Sb", "Sb", "Sb", "Sb", "Sb", "O", "O", "O", "O", "O", "O", "O", "O", "O", "C", "C", "C", "C", "C", "C", "C", "C", "C", "C", "C", "C", "C", "C", "C", "C", "C", "C", "C", "C", "C", "C", "C", "C", "C", "C", "C", "C", "C", "C", "C", "C", "C", "C", "C", "C", "C", "C", "C", "C", "C", "C", "C", "C", "C", "C", "C", "C", "C", "C", "C", "C", "C", "C", "C", "C", "C", "C", "C", "C", "C", "C", "C", "C", "C", "C", "C", "C", "C", "C", "C", "C", "C", "C", "C", "C", "C", "C", "C", "C", "C", "C", "C", "C", "C", "C", "C", "C", "C", "C", "C", "C", "C", "C", "C", "C", "C", "C", "C", "C", "C", "C", "C", "C", "C", "C", "C", "C", "C", "C", "C", "C", "C", "C", "C", "C", "C", "C", "C", "C", "C", "C", "C", "C", "C", "C", "C", "C", "C", "C", "C", "C", "C", "C", "C", "C", "C", "C", "C", "C", "C", "C", "C", "C", "C", "C", "C", "C", "C", "C", "C", "C", "C", "C", "C", "C", "C", "C", "C", "C", "C", "C", "C", "C", "C", "C", "C", "C", "C", "C", "C", "C", "C", "C", "C", "C", "C", "C", "C", "C", "O", "O", "O", "O", "O", "O", "O", "O", "O", "Sb", "Sb", "Sb", "Sb", "Sb", "Sb", "Sb", "Sb", "Sb", "Sb", "Sb", "Sb", "Sb", "Sb", "Sb", "Sb", "Sb", "Sb", "Sb"], "cartesian_positions_angstrom": [[-0.397, 7.738, -13.38], [7.314, 1.801, -13.248], [2.308, 5.703, -13.19], [4.706, 4.046, -13.086], [0.566, 0.203, -10.948], [1.252, 2.779, -9.87], [2.547, 2.487, -8.37], [-0.038, 2.513, -8.359], [5.033, 2.515, -8.304], [1.258, 5.008, -7.935], [1.261, 0.027, -7.926], [-1.248, 4.987, -7.908], [3.772, 4.984, -7.912], [6.306, 0.045, -7.91], [3.77, 0.049, -7.903], [5.036, 2.518, -7.117], [5.036, 0.013, -7.104], [2.519, 5.026, -7.103], [5.038, 5.023, -7.106], [0.007, 0.012, -7.098], [2.516, 0.01, -7.096], [0.003, 5.025, -7.097], [2.1, 2.513, -7.096], [0.416, 2.521, -7.088], [2.516, 6.296, -6.245], [5.035, 1.26, -6.244], [5.036, 6.293, -6.245], [0.002, 6.294, -6.239], [2.478, 3.777, -6.237], [5.037, 3.777, -6.245], [2.475, 1.26, -6.232], [0.04, 1.26, -6.233], [0.044, 3.778, -6.23], [3.764, 1.276, -5.357], [3.777, 6.294, -5.348], [3.766, 3.764, -5.357], [-1.245, 3.76, -5.356], [6.306, 1.273, -5.357], [1.26, 6.3, -5.34], [-1.259, 6.289, -5.344], [1.262, 3.809, -5.304], [1.257, 1.227, -5.304], [3.772, 5.033, -4.457], [3.774, 2.519, -4.457], [3.78, 7.557, -4.458], [6.296, 2.516, -4.457], [-1.255, 5.028, -4.458], [3.772, 0.009, -4.458], [1.259, 2.518, -4.438], [1.26, 5.046, -4.435], [-1.259, 7.542, -4.435], [2.518, 0.0, -3.561], [2.518, 2.518, -3.561], [2.518, 5.036, -3.561], [5.036, 0.0, -3.561], [5.036, 2.518, -3.561], [5.036, 5.036, -3.561], [7.553, 0.0, -3.561], [0.0, 2.518, -3.561], [0.0, 5.036, -3.561], [2.518, 1.259, -2.67], [2.518, 3.777, -2.67], [2.518, 6.294, -2.67], [5.036, 1.259, -2.67], [5.036, 3.777, -2.67], [5.036, 6.294, -2.67], [0.0, 1.259, -2.67], [0.0, 3.777, -2.67], [0.0, 6.294, -2.67], [1.259, 6.294, -1.78], [3.777, 1.259, -1.78], [3.777, 3.777, -1.78], [3.777, 6.294, -1.78], [6.294, 1.259, -1.78], [6.294, 3.777, -1.78], [-1.259, 6.294, -1.78], [1.259, 1.259, -1.78], [1.259, 3.777, -1.78], [1.259, 7.553, -0.89], [3.777, 2.518, -0.89], [3.777, 5.036, -0.89], [3.777, 7.553, -0.89], [6.294, 2.518, -0.89], [-1.259, 5.036, -0.89], [-1.259, 7.553, -0.89], [1.259, 2.518, -0.89], [1.259, 5.036, -0.89], [2.518, 5.036, 0.0], [5.036, 0.0, 0.0], [5.036, 2.518, 0.0], [5.036, 5.036, 0.0], [7.553, 0.0, 0.0], [0.0, 2.518, 0.0], [0.0, 5.036, 0.0], [2.518, 0.0, 0.0], [2.518, 2.518, 0.0], [2.518, 6.294, 0.89], [5.036, 1.259, 0.89], [5.036, 3.777, 0.89], [5.036, 6.294, 0.89], [0.0, 1.259, 0.89], [0.0, 3.777, 0.89], [0.0, 6.294, 0.89], [2.518, 1.259, 0.89], [2.518, 3.777, 0.89], [3.777, 3.777, 1.78], [3.777, 6.294, 1.78], [6.294, 1.259, 1.78], [6.294, 3.777, 1.78], [-1.259, 6.294, 1.78], [1.259, 1.259, 1.78], [1.259, 3.777, 1.78], [1.259, 6.294, 1.78], [3.777, 1.259, 1.78], [3.777, 5.036, 2.67], [3.777, 7.553, 2.67], [6.294, 2.518, 2.67], [-1.259, 5.036, 2.67], [-1.259, 7.553, 2.67], [1.259, 2.518, 2.67], [1.259, 5.036, 2.67], [1.259, 7.553, 2.67], [3.777, 2.518, 2.67], [5.036, 2.518, 3.561], [5.036, 5.036, 3.561], [7.553, 0.0, 3.561], [0.0, 2.518, 3.561], [0.0, 5.036, 3.561], [2.518, 0.0, 3.561], [2.518, 2.518, 3.561], [2.518, 5.036, 3.561], [5.036, 0.0, 3.561], [5.034, 6.294, 4.45], [0.001, 6.294, 4.45], [2.517, 6.294, 4.45], [5.034, 1.259, 4.451], [2.518, 3.777, 4.451], [-0.0, 3.777, 4.45], [2.518, 1.259, 4.452], [5.035, 3.777, 4.451], [0.0, 1.258, 4.45], [-1.259, 6.293, 5.338], [3.773, 6.289, 5.343], [6.292, 1.256, 5.34], [1.26, 3.778, 5.34], [1.26, 1.258, 5.341], [3.776, 1.26, 5.347], [1.262, 6.299, 5.343], [6.293, 3.777, 5.34], [3.776, 3.776, 5.346], [-1.26, 5.038, 6.228], [6.292, 2.517, 6.229], [3.774, 7.545, 6.229], [1.26, 5.041, 6.228], [1.26, 2.518, 6.23], [-1.257, 7.547, 6.228], [3.775, 5.03, 6.243], [3.776, 0.005, 6.242], [3.776, 2.518, 6.24], [5.035, 7.538, 7.105], [-0.001, 2.517, 7.106], [0.001, 5.048, 7.105], [2.514, 2.521, 7.131], [2.511, 5.032, 7.134], [2.513, 0.007, 7.133], [5.038, 2.517, 7.132], [5.04, 5.026, 7.133], [5.039, 0.003, 7.134], [-0.001, 1.225, 7.973], [0.001, 3.808, 7.975], [5.036, 6.287, 8.016], [-0.0, 6.299, 8.016], [2.516, 6.293, 8.025], [2.504, 3.764, 8.033], [5.047, 1.273, 8.03], [2.505, 1.277, 8.029], [5.049, 3.759, 8.033], [6.335, 1.261, 8.901], [1.217, 1.258, 8.9], [1.216, 3.772, 8.909], [-1.216, 3.774, 8.906], [-1.259, 6.292, 8.915], [1.256, 6.296, 8.922], [3.778, 6.29, 8.92], [3.776, 1.261, 8.918], [3.776, 3.773, 8.922], [0.841, 2.514, 9.766], [1.264, 0.01, 9.765], [6.705, 2.52, 9.764], [6.289, 0.012, 9.764], [1.252, 5.021, 9.778], [3.78, 5.02, 9.782], [-1.252, 5.022, 9.776], [3.776, 0.015, 9.777], [3.776, 2.516, 9.796], [2.51, 0.055, 10.579], [2.514, 4.986, 10.586], [5.044, 0.053, 10.581], [5.044, 4.987, 10.588], [-0.0, 0.026, 10.597], [-0.001, 5.008, 10.601], [3.772, 2.513, 10.983], [1.277, 2.524, 11.038], [6.264, 2.541, 11.032], [-0.009, 2.002, 12.52], [1.796, 6.547, 14.102], [5.357, 5.441, 14.266], [1.923, 0.447, 14.516], [0.323, 4.099, 14.558], [3.687, 2.966, 15.125], [6.008, 1.392, 15.377], [4.756, 5.088, 17.098], [2.195, 1.256, 17.429], [2.347, 6.756, 17.085], [-0.227, 2.941, 17.56], [0.986, 5.141, 19.355], [5.91, 1.191, 19.441], [-1.354, 6.693, 19.258], [3.62, 2.887, 19.471], [4.692, 4.882, 21.847], [2.35, 1.35, 21.636], [2.479, 6.873, 21.858], [-0.226, 2.807, 21.708]]}}], "run_times": ["structure search with the learned potential PET-MAD (223 atoms): 1,329 s on 16 vCPUs (AMD EPYC).", "r²SCAN relaxation in our DFT code (223 atoms): 429 s on 16 vCPUs (AMD EPYC).", "r²SCAN single point in our DFT code (223 atoms): 658 s on 16 vCPUs (AMD EPYC)."]}